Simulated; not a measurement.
{"formula": "Ba2YAuO6", "space_group": "Fm-3m", "property": "Seebeck coefficient against doping and temperature", "of": {"carriers": "holes"}, "method": {"name": "Boltzmann equation at a constant relaxation time, on HSE06's bands with spin–orbit coupling", "program": "The DFT code and BoltzTraP2 26.3.1", "known_error": "In our only tests with gaps over 1 eV in r²SCAN, on three oxides and TiCoSb, whose gaps reach 2.2 eV, it fell short of all 14 measured coefficients, typically by a third. Our tests had bands that were fitted to HSE06's levels at fewer k-points."}, "notes": ["Each mass is that of one parabolic band with as many holes and the same conductivity or Seebeck coefficient.", "While one sign of carrier conducts, the coefficient depends on how the relaxation time changes with energy, and not on its length. The second set of values has scattering in proportion to the density of states, which in doped crystals missed measurements by more, nearly always falling short, and sometimes had the wrong sign.", "Doping only moves the Fermi level in the static crystal's bands, which is crude at 10²¹ per cm³. Phonon drag and polarons are left out, and whether the crystal can be so doped or so heated isn't calculated.", "The remaining notes are on the crystal's structure and ground state.", "In our tests on compounds of Rh, Ir, Pd, Pt or Au with oxygen or a halogen, the gap in r²SCAN was typically 30 to 50% narrower than HSE06's, which may itself be too wide."], "caution": "Some of these results are doubtful; see the notes after them.", "values": {"net_doping_per_cm3": [1e+18, 1e+19, 1e+20, 1e+21], "seebeck_coefficient_microvolt_per_K": {"300 K": [731, 533, 336, 153], "600 K": [823, 624, 427, 234], "900 K": [872, 674, 476, 280]}, "seebeck_coefficient_with_scattering_by_density_of_states_microvolt_per_K": {"300 K": [677, 479, 282, 102], "600 K": [770, 571, 374, 184], "900 K": [826, 628, 430, 237]}, "conductivity_over_relaxation_time_1e18_per_ohm_m_s": {"300 K": [0.0076, 0.076, 0.75, 6.8], "600 K": [0.0058, 0.058, 0.58, 5.5], "900 K": [0.0049, 0.049, 0.48, 4.7]}, "fermi_level_below_the_valence_band_top_eV": {"300 K": [-0.16, -0.1, -0.04, 0.04], "600 K": [-0.38, -0.26, -0.14, -0.01], "900 K": [-0.62, -0.44, -0.26, -0.07]}, "conductivity_mass_in_electron_masses": {"300 K": [3.7, 3.7, 3.7, 4.1], "600 K": [4.8, 4.8, 4.9, 5.1], "900 K": [5.8, 5.8, 5.8, 6.0]}, "seebeck_mass_in_electron_masses": {"300 K": [6.3, 6.3, 6.3, 6.3], "600 K": [6.4, 6.4, 6.4, 6.4], "900 K": [6.3, 6.3, 6.3, 6.2]}, "highest_power_factor_over_relaxation_time_1e10_W_per_m_K2_s": {"300 K": 16, "600 K": 30, "900 K": 37}, "doping_at_that_power_factor_per_cm3": {"300 K": 9e+20, "600 K": 1e+21, "900 K": 1e+21}, "seebeck_coefficient_at_that_power_factor_microvolt_per_K": {"300 K": 158, "600 K": 234, "900 K": 280}, "gap_of_these_bands_eV": 3.32}, "structure": {"cell": {"a": 8.388}, "sites": [["Ba", "8c", 0.25, 0.25, 0.25], ["Y", "4a", 0, 0, 0], ["Au", "4b", 0.5, 0.5, 0.5], ["O", "24e", 0.2622, 0, 0]], "relaxed_in": "r²SCAN", "starting_structure": "a calculated one from the Open Quantum Materials Database"}, "ground_state": {"method": "r²SCAN", "program": "dft", "energy_above_hull_meV_per_atom": 0, "magnetic_order": "none"}, "notes_on_the_results": {"notes": ["HSE06's levels were calculated at every k-point. A rough fit to them, from r²SCAN's bands, served only to choose the first of those k-points.", "The bands have a gap of 3.32 eV, against a gap of 2.06 eV in r²SCAN with spin–orbit coupling.", "Within 0.3 eV of their top, the valence bands have maxima at X (3 valleys), at Γ (one valley, shared by 2 bands, 0.14 eV lower) and at Γ (one valley, 0.16 eV lower). Valleys with a barrier of under 15 meV between them count as one. Where two bands cross, the interpolation can make the crossing look like a valley.", "The sums count the calculated bands' states within 1.2 eV of the band edges, with BoltzTraP2's limit on the Fermi function's argument (fd._FD_XMAX) set to 60. For the second set, our script finds the mean squared velocity at each energy in bins of 0.005 meV, on up to eight randomly shifted k-meshes.", "BoltzTraP2 interpolated the bands from 184 k-points that symmetry leaves distinct, and misses further points near the edges by about 1 meV. As a check, the sums were repeated with those further points in the interpolation, with other random shifts. That changes the given tables of Seebeck coefficients and conductivities by 1% or less, with a coefficient's size taken as at least 86 μV/K and at most 500.", "The highest power factor is sought among the dopings of 10¹⁷ to 10²¹ per cm³ that give the coefficient the carriers' own sign, and leave the Fermi level within 0.5 eV of the gap. At 600 and 900 K it is still rising at one of those limits."]}, "run_times": {"this_property": ["r²SCAN+SOC single point with band energies, 4 runs (10 atoms, 4×4×4 k-mesh): from 11 s (bands at 25 k-points) to 17 s (bands at 85 k-points) on 16 vCPUs (Intel Xeon), summing to 60 s.", "r²SCAN+SOC single point with band energies, 2 runs (10 atoms, 4×4×4 k-mesh): 15 s (bands at 4 k-points) and 18 s (bands at 9 k-points) on 4 vCPUs (Intel Xeon).", "Gaussian-process model of a hybrid's correction to the bands, 4 runs: 2 to 3 s each on 4 vCPUs (AMD EPYC), summing to 9 s.", "HSE06+SOC single point with band energies, 3 runs (10 atoms, 3×3×3 k-mesh, light settings): from 52 s (bands at 26 k-points) to 73 s (bands at 20 k-points) on 16 vCPUs, summing to 3.2 min.", "HSE06+SOC single point with band energies (10 atoms, 3×3×3 k-mesh, bands at 221 k-points, light settings): 10 min on 16 vCPUs (Intel Xeon).", "BoltzTraP2, band interpolation and Boltzmann transport, 2 runs (10 atoms, 12 bands): 23 s (184 irreducible k-points) and 26 s (216 irreducible k-points) on 4 vCPUs (Intel Xeon).", "BoltzTraP2, band interpolation and search for valleys (10 atoms, 12 bands, 184 irreducible k-points): 4 s on 4 vCPUs (Intel Xeon).", "Together these used 4.0 vCPU-hours."]}}